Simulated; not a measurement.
{"formula": "SrB2O4", "space_group": "Cc", "property": "spin–orbit splittings at the band edges", "method": {"name": "r²SCAN with spin–orbit coupling", "program": "dft", "known_error": "In our tests on 11 semiconductors with no atom heavier than tellurium, r²SCAN's split-off energies were typically 5% under the measured ones (in Carrier and Wei, arXiv:cond-mat/0403409), while its gaps are usually too narrow, and its spin splittings have had only one test against measurement (Sakano et al., arXiv:1205.3005)."}, "notes": ["The bands, and so the gap, were made self-consistent with spin–orbit coupling, with no atom moved.", "Coordinates of k are in the reciprocal axes of the conventional cell.", "The remaining notes are on the crystal's structure and ground state.", "The gap in r²SCAN is typically 20 to 30% too narrow, by our tests."], "values": {"r²SCAN_gap_without_the_coupling_eV": 6.43, "r²SCAN_gap_with_the_coupling_eV": 6.43, "valence_top_at": "near k = (0.15, 0.9, −0.06)", "conduction_bottom_at": "Γ", "valence_spin_splitting_meV": 4, "valence_spin_splitting_coefficient_α_eV_Å": "under 0.05", "conduction_spin_splitting_meV": 0, "conduction_spin_splitting_coefficient_α_eV_Å": "under 0.05"}, "structure": {"cell": {"a": 5.372, "b": 12.472, "c": 4.822, "beta": 106.81}, "sites": [["Sr", "4a", 0, 0.1521, 0], ["B", "4a", 0.0806, 0.4811, 0.9068], ["B", "4a", 0.3151, 0.1308, 0.6001], ["O", "4a", 0.1295, 0.2056, 0.5457], ["O", "4a", 0.2357, 0.4894, 0.7045], ["O", "4a", 0.3497, 0.0553, 0.8164], ["O", "4a", 0.4764, 0.1278, 0.4192]], "relaxed_in": "r²SCAN", "starting_structure": "a calculated one from the Open Quantum Materials Database"}, "ground_state": {"method": "r²SCAN", "program": "dft", "energy_above_hull_meV_per_atom": 49, "magnetic_order": "none"}, "notes_on_the_results": {"notes": ["Without the coupling, neither edge is a threefold level that lies clear of the other bands, so no split-off energy is given.", "Spins at the valence edge: the band's two branches lie 3.5 meV apart. The edge lies 0.182 Å⁻¹ from the zone-boundary point k = (0, 1, 0), where time reversal makes them meet, and 2.0 meV higher than the band there. Near that point they have no splitting that is linear in k, or one with a coefficient under 0.05 eV Å. The fit gives about 0.020, which is too small to be resolved here.", "Spins at the conduction edge: the band's two branches lie within 1 meV of each other. Near Γ they have no splitting that is linear in k, or one with a coefficient under 0.05 eV Å.", "The remaining notes are on the crystal's structure and ground state.", "The crystal lies 49 meV per atom above another structure of this formula, one built by analogy with a form of SrB₂S₄, in space group P2_1/c.", "Another structure of this formula, a measured one (COD 2004652) in space group Pbcn, lies 41 meV per atom below the crystal."]}, "run_times": {"this_property": ["r²SCAN+SOC single point with band energies (14 atoms, 60 k-points, with a search for the band edges over many further k-points): 29 s on 16 vCPUs (Intel Xeon)."]}}